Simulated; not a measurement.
{"material": "amorphous Al₀.₆Dy₀.₄O₁.₅ on 4H-SiC", "family": "amorphous insulators on GaN and silicon carbide", "design": {"channel": "4H-SiC", "host": "Al", "guest": "Dy", "share": 0.4, "nitrogen": 0}, "what": "one cell of amorphous Al₀.₆Dy₀.₄O₁.₅", "formula": "Al26Dy18O66", "method": "Quenched from the melt with the learned potential PET-MAD, which also gave the vibrations, and relaxed with its cell in r²SCAN (our DFT code). The gap with vibrations is from one snapshot, so its difference from the gap at rest is noisy. A gap is at Γ. It passes over one filled level for every 20 anions, and up to as many empty ones that are spread over fewer than ten atoms. The optical permittivity is from r²SCAN in VASP.", "check_against_measurements": {"summary": "Barriers for holes were compared with 18 photoemission values from three groups, mostly of simple oxides on GaN. A change of insulator within one group's values was 0.63 eV off, against 1.03 eV for predicting no change, but among the metal oxides alone it was hardly better than predicting no change. Barriers for electrons failed the same check (1.6 eV off, no better than no change), and oxynitrides, the interface's own dipole and the other properties are unchecked.", "properties": {"barrier for holes": {"bar": "missed, with an error in a change of 0.63 eV, where 0.5 was allowed and predicting no change gives 1.03", "least_change_taken_as_resolved": "0.65 eV"}}, "failed": {"barrier for electrons": "an error in a change of 1.63 eV, against a bar of 0.50 and 1.60 for predicting no change"}}, "known_limit": "Against 12 measured cases on GaN and SiC, ten of this method's conduction edges were within about 0.8 eV, as often high as low. MgO's was about 3 eV too low, and that of an oxide of Al and Ti 1.5 eV too high. So a change in the barrier for electrons between insulators was no better than predicting none. Where our DFT code holds a lanthanide's 4f shell in the core, it uses pslibrary's PAW files with an added f projector. That projector was set by agreement with VASP, so a repeat in VASP isn't wholly independent.", "caveats": ["The learned potential treated Dy as Y. DFT has Dy with its 4f shell in the core, so the edges leave out any 4f levels.", "By our own rule, a cell is partly crystallised if its cations' strongest Bragg peak is over half a perfect crystal's. Glassy ones have 0.15 to 0.4 of it, and some lie between.", "The hybrid's gaps of these glasses can miss those of real films by about 2 eV either way. Silica's is 9.9 eV against a measured 8.9 (Afanas'ev and Stesmans, 2000), and MgO's barriers on GaN are 2.3 eV for holes and 0.1 for electrons, against a measured 1.2 and 2.8 (Supardan and colleagues, 2019)."], "quench_ps": 13.8, "partly_crystallised": false, "density_g_cm3": 5.308, "optical_permittivity_zz": 3.061, "gap_ev": {"r2scan": 4.434, "hse06": 5.464, "dielectric_dependent_pbe0": 6.93, "dielectric_dependent_pbe0_with_vibrations": 6.678}, "cations": {"Al": {"anions_around": 4.192, "median_bond_angstrom": 1.777}, "Dy": {"anions_around": 6.611, "median_bond_angstrom": 2.343}}, "largest_force_left_ev_angstrom": 0.041, "structure_from_learned_potential": {"lattice_angstrom": [[11.383, 0.0, 0.0], [0.0, 11.383, 0.0], [0.0, 0.0, 11.383]], "sites_fractional": [["O", 0.5578, 1.0, 0.1833], ["O", 0.1507, 0.9764, 0.9042], ["O", 0.1497, 0.4816, 0.1013], ["Dy", 0.5066, 0.2951, 0.4525], ["O", 0.2193, 0.4633, 0.6257], ["Al", 0.0352, 0.0052, 0.8085], ["O", 0.9353, 0.7578, 0.9971], ["O", 0.0754, 0.6995, 0.232], ["O", 0.4705, 0.4617, 0.5526], ["Dy", 0.0789, 0.6403, 0.0268], ["O", 0.8142, 0.4867, 0.7935], ["Al", 0.0035, 0.211, 0.599], ["O", 0.464, 0.7674, 0.148], ["O", 0.0689, 0.9413, 0.6669], ["Al", 0.775, 0.4292, 0.1039], ["O", 0.5366, 0.8844, 0.9705], ["Al", 0.2988, 0.2131, 0.2697], ["Al", 0.9714, 0.9519, 0.536], ["Al", 0.7379, 0.3877, 0.7022], ["Al", 0.0452, 0.5988, 0.3441], ["Al", 0.2272, 0.916, 0.6587], ["O", 0.5841, 0.863, 0.6253], ["O", 0.7067, 0.0722, 0.0072], ["Al", 0.0636, 0.8599, 0.2751], ["O", 0.8052, 0.2487, 0.689], ["O", 0.9169, 0.9956, 0.9047], ["O", 0.4269, 0.4119, 0.9203], ["O", 0.9271, 0.2785, 0.9423], ["O", 0.0486, 0.4085, 0.8083], ["O", 0.1562, 0.2496, 0.9999], ["O", 0.0651, 0.942, 0.1406], ["Al", 0.2648, 0.1699, 0.6621], ["O", 0.7426, 0.7689, 0.7812], ["O", 0.2997, 0.9615, 0.5317], ["O", 0.6642, 0.3568, 0.0187], ["O", 0.1538, 0.1981, 0.5602], ["Al", 0.3874, 0.8252, 0.016], ["Dy", 0.769, 0.6663, 0.9802], ["Dy", 0.846, 0.4229, 0.3927], ["O", 0.3035, 0.0343, 0.7347], ["Dy", 0.5456, 0.707, 0.7738], ["O", 0.6783, 0.7524, 0.3698], ["O", 0.8693, 0.8317, 0.5242], ["O", 0.332, 0.0702, 0.3235], ["O", 0.4474, 0.6969, 0.4109], ["Dy", 0.1555, 0.3668, 0.4389], ["O", 0.8141, 0.0081, 0.6869], ["Al", 0.5796, 0.4353, 0.9102], ["Dy", 0.8771, 0.9176, 0.0812], ["O", 0.3827, 0.7668, 0.8741], ["O", 0.0208, 0.4506, 0.3128], ["O", 0.4033, 0.2195, 0.6109], ["O", 0.7441, 0.4667, 0.5702], ["Dy", 0.4874, 0.0324, 0.6069], ["Al", 0.1096, 0.522, 0.7214], ["O", 0.7149, 0.5628, 0.1426], ["Dy", 0.3022, 0.1253, 0.9465], ["Al", 0.9153, 0.4219, 0.8859], ["Al", 0.4897, 0.0363, 0.3146], ["O", 0.4064, 0.5355, 0.1926], ["O", 0.2276, 0.8546, 0.2958], ["O", 0.6296, 0.4651, 0.3755], ["Al", 0.1776, 0.9124, 0.0431], ["Dy", 0.0345, 0.3309, 0.144], ["O", 0.2435, 0.2573, 0.7898], ["Dy", 0.3236, 0.4135, 0.0774], ["O", 0.3357, 0.3189, 0.3771], ["O", 0.6161, 0.661, 0.5816], ["O", 0.0244, 0.16, 0.7589], ["Al", 0.7744, 0.1268, 0.5933], ["Al", 0.6067, 0.5243, 0.5177], ["O", 0.7196, 0.8072, 0.101], ["O", 0.2553, 0.7649, 0.6651], ["Al", 0.7063, 0.9056, 0.7161], ["O", 0.519, 0.9406, 0.4291], ["O", 0.916, 0.1029, 0.5243], ["O", 0.0769, 0.9463, 0.4177], ["Al", 0.5827, 0.8661, 0.1192], ["Al", 0.2353, 0.9689, 0.3956], ["Dy", 0.2911, 0.6863, 0.245], ["Al", 0.5662, 0.7922, 0.4744], ["Al", 0.0945, 0.2678, 0.8587], ["Al", 0.5804, 0.0233, 0.9254], ["O", 0.2325, 0.7618, 0.054], ["O", 0.8988, 0.6266, 0.4059], ["O", 0.3945, 0.5922, 0.7285], ["Dy", 0.3268, 0.6135, 0.5403], ["Al", 0.8313, 0.772, 0.3812], ["O", 0.8367, 0.3398, 0.2103], ["O", 0.1477, 0.2467, 0.2689], ["Dy", 0.5749, 0.1933, 0.1156], ["O", 0.3714, 0.235, 0.1329], ["O", 0.8985, 0.4995, 0.0188], ["O", 0.5976, 0.3784, 0.7646], ["O", 0.6148, 0.018, 0.779], ["Al", 0.2863, 0.6844, 0.7942], ["Dy", 0.572, 0.6136, 0.2527], ["O", 0.9038, 0.8561, 0.2772], ["O", 0.5422, 0.1833, 0.306], ["O", 0.1915, 0.5858, 0.403], ["Dy", 0.3925, 0.3924, 0.7268], ["O", 0.1671, 0.6055, 0.8453], ["O", 0.6341, 0.1503, 0.5406], ["Dy", 0.8136, 0.1421, 0.8612], ["Dy", 0.8375, 0.6538, 0.6323], ["O", 0.6071, 0.5871, 0.9057], ["O", 0.3228, 0.9649, 0.0507], ["O", 0.0066, 0.6058, 0.6527], ["O", 0.9703, 0.3382, 0.5178], ["O", 0.4892, 0.1414, 0.9491]]}, "structure_after_r2scan": {"lattice_angstrom": [[11.275, 0.099, 0.025], [0.099, 11.485, 0.077], [0.025, 0.077, 11.314]], "sites_fractional": [["O", 0.5557, 0.9991, 0.1822], ["O", 0.15, 0.9826, 0.906], ["O", 0.15, 0.4806, 0.1021], ["Dy", 0.5097, 0.2956, 0.4515], ["O", 0.2217, 0.4627, 0.629], ["Al", 0.0357, 0.0062, 0.8071], ["O", 0.935, 0.7566, 0.9971], ["O", 0.0771, 0.7024, 0.2346], ["O", 0.4676, 0.4606, 0.5526], ["Dy", 0.0827, 0.6424, 0.0294], ["O", 0.8149, 0.4844, 0.7898], ["Al", 0.0062, 0.2115, 0.5947], ["O", 0.464, 0.7692, 0.1468], ["O", 0.0704, 0.9426, 0.6676], ["Al", 0.7739, 0.4271, 0.1052], ["O", 0.537, 0.8865, 0.9669], ["Al", 0.2999, 0.2129, 0.2711], ["Al", 0.9607, 0.9528, 0.5436], ["Al", 0.7378, 0.3865, 0.7015], ["Al", 0.0458, 0.6, 0.3454], ["Al", 0.2298, 0.916, 0.6583], ["O", 0.5855, 0.8628, 0.6293], ["O", 0.7085, 0.0695, 0.0099], ["Al", 0.0594, 0.863, 0.277], ["O", 0.7992, 0.2448, 0.6859], ["O", 0.9111, 0.991, 0.8956], ["O", 0.4249, 0.4123, 0.924], ["O", 0.9218, 0.2769, 0.9389], ["O", 0.0512, 0.4081, 0.8122], ["O", 0.1492, 0.2451, 0.0029], ["O", 0.059, 0.9436, 0.1395], ["Al", 0.2679, 0.1697, 0.6638], ["O", 0.7466, 0.7638, 0.7795], ["O", 0.301, 0.9594, 0.5294], ["O", 0.6621, 0.3565, 0.0219], ["O", 0.1584, 0.2004, 0.5593], ["Al", 0.3865, 0.8265, 0.0147], ["Dy", 0.77, 0.6639, 0.9811], ["Dy", 0.8472, 0.4257, 0.3922], ["O", 0.3085, 0.0324, 0.7323], ["Dy", 0.5461, 0.707, 0.7729], ["O", 0.676, 0.7507, 0.3709], ["O", 0.8691, 0.8249, 0.5237], ["O", 0.3304, 0.0707, 0.3248], ["O", 0.4415, 0.7018, 0.4086], ["Dy", 0.159, 0.371, 0.4406], ["O", 0.8239, 0.996, 0.6634], ["Al", 0.5781, 0.4365, 0.9115], ["Dy", 0.8727, 0.9158, 0.0779], ["O", 0.3833, 0.7657, 0.8747], ["O", 0.0231, 0.4541, 0.3131], ["O", 0.406, 0.2203, 0.611], ["O", 0.7426, 0.4684, 0.5698], ["Dy", 0.4896, 0.0317, 0.6053], ["Al", 0.1113, 0.521, 0.7253], ["O", 0.7158, 0.5609, 0.1436], ["Dy", 0.3019, 0.1285, 0.953], ["Al", 0.9146, 0.4209, 0.8861], ["Al", 0.4892, 0.0359, 0.315], ["O", 0.4073, 0.5409, 0.1949], ["O", 0.2245, 0.862, 0.2926], ["O", 0.628, 0.4675, 0.375], ["Al", 0.1758, 0.9151, 0.0447], ["Dy", 0.0354, 0.3328, 0.1463], ["O", 0.2429, 0.2535, 0.7922], ["Dy", 0.3273, 0.4166, 0.0862], ["O", 0.3392, 0.3214, 0.3718], ["O", 0.6041, 0.6601, 0.5805], ["O", 0.022, 0.1604, 0.757], ["Al", 0.7759, 0.1266, 0.5867], ["Al", 0.6032, 0.5242, 0.5176], ["O", 0.7179, 0.8028, 0.1011], ["O", 0.2583, 0.7653, 0.6663], ["Al", 0.7145, 0.9015, 0.7129], ["O", 0.5213, 0.9404, 0.4303], ["O", 0.9192, 0.1101, 0.5165], ["O", 0.0703, 0.9448, 0.4211], ["Al", 0.5815, 0.8671, 0.1176], ["Al", 0.2297, 0.971, 0.3962], ["Dy", 0.2922, 0.6922, 0.2514], ["Al", 0.5627, 0.7916, 0.4758], ["Al", 0.0912, 0.2647, 0.8598], ["Al", 0.5845, 0.0231, 0.9223], ["O", 0.2316, 0.7649, 0.0543], ["O", 0.897, 0.6252, 0.4063], ["O", 0.3956, 0.5896, 0.7327], ["Dy", 0.328, 0.614, 0.5439], ["Al", 0.8294, 0.7707, 0.3812], ["O", 0.8382, 0.3398, 0.2136], ["O", 0.1483, 0.2492, 0.2732], ["Dy", 0.575, 0.1909, 0.1131], ["O", 0.3704, 0.2327, 0.1306], ["O", 0.8979, 0.4966, 0.0188], ["O", 0.5975, 0.3786, 0.7668], ["O", 0.6344, 0.0216, 0.7784], ["Al", 0.2871, 0.6836, 0.7966], ["Dy", 0.573, 0.6177, 0.2523], ["O", 0.8989, 0.8553, 0.2753], ["O", 0.5397, 0.1815, 0.3042], ["O", 0.1924, 0.5857, 0.4059], ["Dy", 0.3918, 0.3906, 0.7291], ["O", 0.1675, 0.6055, 0.8477], ["O", 0.6337, 0.1479, 0.5355], ["Dy", 0.812, 0.1428, 0.8598], ["Dy", 0.8379, 0.6497, 0.6303], ["O", 0.6082, 0.5856, 0.9056], ["O", 0.3221, 0.9649, 0.0523], ["O", 0.0096, 0.6066, 0.654], ["O", 0.9719, 0.3428, 0.5207], ["O", 0.4916, 0.1412, 0.9437]]}, "run_times": ["r²SCAN and HSE06 on the channel's crystal in our DFT code (8 atoms): 8 s on 16 vCPUs (Intel Xeon).", "melt, quench and vibrations of the glass with PET-MAD, 6 runs (110 atoms): 1,160 to 1,350 s each on 4 vCPUs (Intel Xeon).", "r²SCAN relaxation of the glass in our DFT code, 6 runs (110 atoms): 170 to 516 s each on 16 vCPUs (Intel Xeon).", "levels of the glass in our DFT code, once with HSE06 and twice with dielectric-dependent PBE0, 6 runs (110 atoms): 285 to 752 s each on 16 vCPUs (Intel Xeon).", "melt and quench of the insulator on the channel with PET-MAD, 10 runs (280 atoms): 725 to 2,323 s each on 16 vCPUs (AMD EPYC, Intel Xeon).", "r²SCAN relaxation of the stack in our DFT code, 10 runs (376 atoms): 175 to 543 s each on 16 vCPUs (Intel Xeon)."]}